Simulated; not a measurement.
{"reaction": "Zr(NMe2)2(OH)2 → Zr(NMe2)2(OH) + OH", "what": "Loss of OH from bis(dimethylamido)dihydroxozirconium as a radical, in the gas", "ligands": {"NMe2": "dimethylamido", "OH": "hydroxo"}, "about": "Each species is calculated as one uncharged molecule in vacuum, in its lowest form found, whatever its form in a real solid, liquid or vapour. Molecules are chosen to fill series, and some have never been made.", "series": ["Loss of OH from M(NMe2)2(OH)2 as a radical, in the gas", "Loss of X from Zr(NMe2)2X2 as a radical, in the gas", "Loss of OH from Zr(OH)2Z2 as a radical, in the gas", "Loss of OH from Zr(OH)ₙ(NMe2)₄₋ₙ as a radical, in the gas"], "method": {"program": "The DFT code, in Gaussian basis sets, with all electrons and scalar relativity (X2C).", "structures": "Shapes, conformers and spins were searched with the learned potential OrbMol-v2. The lowest few of each spin were then relaxed in PBE0-D3(BJ), which also gave the harmonic vibrations. That used x2c-TZVPPall on C and H, and the energies' basis on other atoms.", "energies": "Single points on those structures, each with a search for lower electronic states, in x2c-TZVPPall (quadruple zeta from K on) with added diffuse functions, and with no counterpoise correction. Open shells are unrestricted, and so is a singlet where that lowers it. Each species has the spin that is lowest in ωB97M-V, which is the main method. ωB97M(2) is a double hybrid. Its second-order term can fail badly for a partly filled d shell, above all in the first row.", "CCSD(T)": "On restricted Hartree–Fock orbitals, in x2c-TZVPPall, plus MP2's change on going to x2c-QZVPPall with added diffuse functions. Hf to Hg instead have cc-pwCVTZ-PP and cc-pwCVQZ-PP, with core potentials. The valence is correlated, with any shells just under it, and the rest is frozen. It isn't extrapolated to a complete basis.", "thermal_terms": "An ideal gas at 1 bar, of rigid rotors with PBE0-D3(BJ)'s unscaled harmonic vibrations. The entropy of modes under about 100 cm⁻¹ is damped by Grimme's formula. Only one conformer counts, so entropies and free energies of floppy molecules are rough. All the methods share these terms, and the spin–orbit shift.", "charges_and_bond_orders": "Intrinsic charges and spin populations come from the DFT code's own form of intrinsic atomic orbitals, and bond orders are Wiberg–Mayer indices in similar orbitals.", "spin_orbit_coupling": "Its shift is that of self-consistent two-component PBE0, in a triple-zeta basis with spin–orbit core potentials on heavy atoms. A light degenerate radical has its first-order lowering instead, and a free F, Cl or Br atom has its hydride's shift plus that lowering (an atom's from the DFT code's built-in PBE atom)."}, "check_against_measurements": "This reaction counts as unchecked, as the check had too few cases like it. On 30 measured transition metals' bond enthalpies (nearly all to F, Cl or methyl, and none of them to Zr or Hf), ωB97M-V is off by a mean of 18 kJ/mol (4.8%), and passes the marks that were set beforehand.", "check_of_the_search": "Of 139 random reactions that were searched again, with 2.5 times the effort and other random starts, 0 of 263 species and 2 of 32 saddles came out over 4 kJ/mol lower. The largest fall in a barrier was 41 kJ/mol (13%). The reaction enthalpies moved by a mean of 0.1 kJ/mol (0.04%). That leaves out 1 whose repeat hadn't ended.", "products_less_reactants": {"enthalpy_at_298_K_kJ_per_mol": {"ωB97M-V": 526.9, "PBE0-D3(BJ)": 505.5, "r²SCAN-D4": 505.4, "ωB97M(2)": 524.2, "CCSD(T)": 521.1}, "agreement": "The 5 values agree on its sign. They span 22 kJ/mol, or 4% of ωB97M-V's.", "its_parts_kJ_per_mol": {"ωB97M-V electronic energy": 534.9, "spin–orbit shift": -0.9, "PBE0-D3(BJ) zero-point energy": -9.7, "heating to 298 K": 2.6}, "PBE0-D3(BJ)_entropy_at_298_K_J_per_mol_K": 144, "ωB97M-V_Gibbs_energy_at_1_bar_kJ_per_mol": {"298 K": 484, "500 K": 455, "700 K": 427}, "D3(BJ)_dispersion's_part_of_PBE0's_value_kJ_per_mol": 6.8}, "the_broken_bond_in_PBE0-D3(BJ)": {"ligand": "OH", "distances_Å": {"Zr–O": 1.946}, "bond_order": 0.96, "relaxed_force_constant_N_per_m": 301, "ligand's_intrinsic_charge_e": -0.42, "ligand's_Bader_charge_e": -0.68, "electronic_energy_to_part_the_unrelaxed_fragments_kJ_per_mol": 551, "their_relaxation_afterwards_kJ_per_mol": {"the rest": -37, "the ligand": -1}}, "ceilings_on_the_rate": {"method": "A rough ceiling, as no path was searched: the equilibrium constant, times the rate at which the two products would rejoin if every collision of hard spheres 5 Å across did so, and at most kT/h. A barrier to rejoining, a change of spin or the need to line up makes the real rate lower, perhaps by powers of ten. It's the forward rate alone, in the high-pressure limit, so a small molecule at a reactor's pressure can be far slower, and a surface far faster. The rates aren't checked against measurements, and an error of 10 kJ/mol changes one 8-fold at 300 °C. The methods share their entropies, whose error can be tenfold too, and isn't in the spread.", "200 °C": {"log10_of_the_rate_per_s": {"ωB97M-V": -40.7, "PBE0-D3(BJ)": -38.3, "r²SCAN-D4": -38.3, "ωB97M(2)": -40.4, "CCSD(T)": -40.0}, "spread_across_methods_in_powers_of_ten": 2.4, "in_ωB97M-V": {"set_by": "the products' parting", "ΔH_kJ_per_mol": 526, "log10_of_the_prefactor_of_exp(−ΔH/RT)_per_s": 17.4}}, "300 °C": {"log10_of_the_rate_per_s": {"ωB97M-V": -30.6, "PBE0-D3(BJ)": -28.6, "r²SCAN-D4": -28.6, "ωB97M(2)": -30.3, "CCSD(T)": -30.0}, "spread_across_methods_in_powers_of_ten": 2.0, "in_ωB97M-V": {"set_by": "the products' parting", "ΔH_kJ_per_mol": 525, "log10_of_the_prefactor_of_exp(−ΔH/RT)_per_s": 17.2}}, "400 °C": {"log10_of_the_rate_per_s": {"ωB97M-V": -23.5, "PBE0-D3(BJ)": -21.8, "r²SCAN-D4": -21.8, "ωB97M(2)": -23.3, "CCSD(T)": -23.0}, "spread_across_methods_in_powers_of_ten": 1.7, "in_ωB97M-V": {"set_by": "the products' parting", "ΔH_kJ_per_mol": 524, "log10_of_the_prefactor_of_exp(−ΔH/RT)_per_s": 17.1}}}, "species": [{"species": "Zr(NMe2)2(OH)2", "name": "bis(dimethylamido)dihydroxozirconium", "formula": "C4H14N2O2Zr", "spin": "singlet", "starts_relaxed": {"by the learned potential": 32, "by DFT, until clearly higher": 1}, "in_PBE0-D3(BJ)": {"bonds_to_the_centre": [{"ligand": "NMe2", "count": 2, "distances_Å": {"Zr–N": 2.044}, "bond_order": 0.93, "relaxed_force_constant_N_per_m": 286, "ligand's_intrinsic_charge_e": -0.35}, {"ligand": "OH", "count": 2, "distances_Å": {"Zr–O": 1.946}, "bond_order": 0.96, "relaxed_force_constant_N_per_m": 301, "ligand's_intrinsic_charge_e": -0.42}], "angles_degrees": {"N–Zr–N": [106], "N–Zr–O": [105, 106, 113, 114], "O–Zr–O": [113]}, "centre's_charge_e": {"intrinsic": 1.56, "Bader": 2.54}, "dipole_moment_D": 0.21, "highest_filled_level_eV": -5.78, "orbital_gap_eV": 5.42, "zero_point_energy_kJ_per_mol": 491.2, "entropy_at_298_K_J_per_mol_K": 519, "strongest_harmonic_infrared_bands_[cm⁻¹,km/mol]": [[668, 332], [987, 218], [2967, 477], [3000, 209], [4002, 333]], "atoms_Å": "Zr 0.000 0.000 0.000; C -0.556 -2.943 -0.560; N -0.410 -1.637 -1.153; C -0.615 -1.656 -2.579; H -1.564 -3.354 -0.713; H 0.158 -3.664 -0.985; H -0.375 -2.905 0.519; H 0.096 -2.329 -3.080; H -0.481 -0.658 -3.002; H -1.626 -2.001 -2.843; C 1.538 -0.393 2.712; N 1.479 -0.578 1.285; C 2.657 -1.226 0.762; H 2.394 0.231 3.008; H 0.629 0.090 3.075; H 1.641 -1.353 3.239; H 2.579 -1.367 -0.321; H 2.805 -2.220 1.209; H 3.567 -0.640 0.955; O -1.490 0.538 1.132; H -2.415 0.526 1.355; O 0.552 1.390 -1.246; H 1.118 2.106 -1.516"}}, {"species": "Zr(NMe2)2(OH)", "name": "bis(dimethylamido)(hydroxo)zirconium", "formula": "C4H13N2OZr", "spin": "doublet", "⟨S²⟩_in_ωB97M-V": 0.752, "starts_relaxed": {"by the learned potential": 32, "by DFT, until clearly higher": 1}, "in_PBE0-D3(BJ)": {"bonds_to_the_centre": [{"ligand": "NMe2", "count": 2, "distances_Å": {"Zr–N": 2.038}, "bond_order": 0.99, "relaxed_force_constant_N_per_m": 287, "ligand's_intrinsic_charge_e": -0.34}, {"ligand": "OH", "count": 1, "distances_Å": {"Zr–O": 1.945}, "bond_order": 1.0, "relaxed_force_constant_N_per_m": 306, "ligand's_intrinsic_charge_e": -0.42}], "angles_degrees": {"N–Zr–N": [122], "N–Zr–O": [114, 123]}, "centre's_charge_e": {"intrinsic": 1.06, "Bader": 1.9}, "centre's_intrinsic_spin_population": 1.06, "dipole_moment_D": 0.91, "highest_filled_level_eV": -4.05, "orbital_gap_eV": 3.07, "zero_point_energy_kJ_per_mol": 458.9, "entropy_at_298_K_J_per_mol_K": 479, "strongest_harmonic_infrared_bands_[cm⁻¹,km/mol]": [[662, 140], [983, 218], [2973, 345], [3014, 149], [3995, 166]], "atoms_Å": "Zr 0.000 0.000 0.000; C -2.343 0.117 1.834; N -1.890 0.548 0.532; C -2.897 1.305 -0.161; H -2.599 0.968 2.480; H -1.566 -0.458 2.352; H -3.230 -0.528 1.765; H -3.810 0.714 -0.322; H -2.542 1.631 -1.141; H -3.185 2.206 0.400; C 0.146 1.259 -2.820; N 0.807 0.499 -1.792; C 2.144 0.111 -2.175; H 0.687 2.188 -3.050; H 0.056 0.688 -3.755; H -0.866 1.541 -2.515; H 2.774 0.987 -2.382; H 2.624 -0.462 -1.378; H 2.140 -0.514 -3.079; O 1.176 -1.042 1.146; H 1.298 -1.490 1.978"}}, {"species": "OH", "name": "hydroxyl radical", "formula": "HO", "smiles": "[OH]", "spin": "doublet", "⟨S²⟩_in_ωB97M-V": 0.753}], "run_times": ["search over shapes, conformers and spins, with the learned potential OrbMol-v2, 3 runs (2 to 23 atoms): 14 to 204 s each on 4 vCPUs (AMD EPYC, Intel Xeon).", "PBE0-D3(BJ) relaxations and vibrations, in the DFT code, 2 runs (21 to 23 atoms): 371 to 591 s each on 8 vCPUs (AMD EPYC).", "single points in four functionals, with PBE0's charges and bond orders, in the DFT code, 2 runs (21 to 23 atoms): 225 to 437 s each on 8 vCPUs (AMD EPYC).", "PBE0-D3(BJ) relaxations and vibrations, in the DFT code (2 atoms): 5 s on 4 vCPUs (AMD EPYC).", "single points in four functionals, with PBE0's charges and bond orders, in the DFT code (2 atoms): 8 s on 4 vCPUs (AMD EPYC).", "PBE0 single points without and with spin–orbit coupling, in the DFT code, 2 runs (21 to 23 atoms): 18 to 164 s each on 8 vCPUs (AMD EPYC).", "CCSD(T) in a triple-zeta basis, and MP2 in a quadruple-zeta one, in the DFT code, 2 runs (21 to 23 atoms): 24 to 72 s each on one H200.", "PBE0 single points without and with spin–orbit coupling, in the DFT code (2 atoms): 4 s on 4 vCPUs (AMD EPYC).", "CCSD(T) in a triple-zeta basis, and MP2 in a quadruple-zeta one, in the DFT code (2 atoms): 3 s on 4 vCPUs (AMD EPYC).", "PBE0-D3(BJ) single points of the two unrelaxed fragments, in the DFT code (21 atoms): 21 s on 8 vCPUs (AMD EPYC)."]}